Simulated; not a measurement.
{"title": "B₂H₆(g) → BH₃* + BH₃(g), at an adatom and the nearest rest atom (bare Si and bare Si) on Si(111)-2×2 with adatoms", "sort": "dissociative adsorption", "process": "epitaxy on Si from the vapour, or its doping, pretreatment or contamination", "equation": "B₂H₆(g) → BH₃* + BH₃(g)", "surface": "Si(111)-2×2 with adatoms: one adatom over a second-layer atom (the T4 site) and one rest atom in each 2×2 unit, as a model of the clean face's larger reconstruction. It is clean. The site is an adatom and the nearest rest atom (Si and Si), which are bare. In the equation, * marks a group on the surface.", "molecules": ["diborane"], "series": [{"series": "dissociative adsorption, as the reaction changes (crystal: Si; face: (111)-2×2 with adatoms; cover of the other sites: none; at an adatom and the nearest rest atom (bare Si and bare Si))", "what_changes": "the reaction", "here": "B₂H₆(g) → BH₃* + BH₃(g)"}, {"series": "dissociative adsorption, as the crystal changes (reaction: B₂H₆(g) → BH₃* + BH₃(g); face: (111)-2×2 with adatoms; cover of the other sites: none; site: an adatom and the nearest rest atom)", "what_changes": "the crystal", "here": "Si, at an adatom and the nearest rest atom (bare Si and bare Si)"}], "method": {"slab": "The slab has 8 atomic layers, and was built at the bulk's r²SCAN+rVV10 lattice constants. Its lowest two layers are held, as is the underside's ending of H. The top's reconstruction and cover were chosen, and weren't tested against others. For this record DFT relaxed all but the 36 held atoms of the slab's 111 (Si₉₉H₁₂), in a periodic cell of 13.31 by 13.31 Å at 60° (1.54 nm²) that is 30 Å high.", "dft": "Plane-wave PAW DFT in our DFT code, with a cutoff of 510 eV (around which the plane waves fade out), a 2×2 mesh of k-points shifted from Γ by 0.5 and 0.5 of a step, Gaussian smearing of 0.02 eV and a dipole correction. Each gas is one molecule in a box, at the same cutoff. Structures were converged on r²SCAN+rVV10's own forces, to 0.03 eV/Å unless a doubt says otherwise, by our optimiser, in which a learned potential only chooses the next point. Each energy is then a single point with a search for lower electronic states, magnetic ones included. The values in HSE06-D3(BJ), rev-vdW-DF2 and RPBE are such single points on r²SCAN+rVV10's structures, and not those methods' own minima or saddles. RPBE has no dispersion term, so can put a state that dispersion binds, as it does a large adsorbed molecule, far too high.", "search": "Paths were searched with the potential PET-MAD (PET-MAD-S 1.6, learned from r²SCAN without spin), with D3(BJ) added. From 4 choices of reacting atoms it relaxed 303 poses with the bonds half made, tried to climb from 51 of them to saddles, and drove the bonds from 30 other starts, and found 6 paths, repeats included. The choices were of these sorts: one BH₃ stays on the Si adatom; one BH₃ stays on the Si rest atom. One of the lowest paths was then tried in DFT. A path, or another reaction altogether, may exist.", "zero_point_terms": "They are harmonic, from the vibrations of 12 atoms at and around the reacting bonds, with all the others held. Each is for r²SCAN+rVV10's own states, and needn't suit a method whose value is between others.", "warnings": "The optimiser's points go through the program's interface for dynamics, which can warn of a trajectory's energy whenever the search jumps to an unrelated structure. A real change of electronic state at a given structure shows against its single point, and is then listed as a doubt."}, "known_errors": ["This sort of step missed our check against measurements. Against 3 measured activation energies of hydrides' and HCl's sticking on Si(001) and Ge(001), with zero-point terms added and the lowest of our mechanisms for each, r²SCAN+rVV10 was off by 0.33 eV on average (98% of their mean size), and too low in each. On the same structures the error was 0.26 eV (77%) in HSE06-D3(BJ), 0.21 eV (62%) in rev-vdW-DF2, 0.19 eV (57%) in RPBE. An apparent activation energy of sticking is only a rough measure of the saddle's energy from the gas.", "In 94 random steps of this kind, a second search with two to four times the tries found a path more than 0.1 eV lower, or one with no barrier, in 6, where barriers averaged 1.0 eV. Six slower ones hadn't ended, and neither search can find a mechanism that wasn't among its routes.", "On our structures, mostly of non-metals, VASP's single points repeated 133 of r²SCAN+rVV10's barriers to 0.008 eV on average (1% of their mean size), and 159 reaction energies to 0.012 eV (1%). A finer k-mesh moved such values by under 0.01 eV on average (under 1%), and by 0.17 eV at most.", "Energies are electronic ones, extrapolated to no smearing, with no zero-point, thermal or entropy terms and no spin–orbit coupling. They hold for this slab and coverage, and the slab's size wasn't varied for this case."], "doubts": ["Some of these results are doubtful; see the notes after them."], "reacting_bonds": {"where_the_product's_search_began": "one BH₃ stays on the Si rest atom", "bonds_to_form": ["B112–Si3"], "bonds_to_break": ["B112–B113", "B112–H114", "B113–H115"]}, "outcome": "No path for this step was found, so the barrier is unknown. One search ended thus: “It reacted in another way first.” The product is the lowest that a separate search with the potential found, relaxed by DFT.", "values": [{"quantity": "barrier", "definition": "No path was found.", "eV": null}, {"quantity": "adsorption energy", "definition": "The energy of the adsorbed complex less that of the reactants apart. It's negative where the gas binds, before it reacts. Only places near the reacting sites were searched.", "eV": {"r²SCAN+rVV10": -0.29, "HSE06-D3(BJ)": -0.37, "rev-vdW-DF2": -0.32, "RPBE": 0.17}, "agreement": "The slab's 3 methods with dispersion agree on the sign, and span 0.08 eV, or 28% of r²SCAN+rVV10's value. RPBE, without dispersion, has the opposite sign to r²SCAN+rVV10.", "zero_point_term_to_add_eV": {"r²SCAN+rVV10": 0.03}}, {"quantity": "reaction energy", "definition": "The energy of the products apart less that of the reactants apart. It's negative where the step releases energy.", "eV": {"r²SCAN+rVV10": 0.55, "HSE06-D3(BJ)": 0.57, "rev-vdW-DF2": 0.51, "RPBE": 0.71}, "agreement": "The slab's 3 methods with dispersion agree on the sign, and span 0.06 eV, or 11% of r²SCAN+rVV10's value. RPBE, without dispersion, has the same sign as r²SCAN+rVV10.", "zero_point_term_to_add_eV": {"r²SCAN+rVV10": -0.22}}], "states": {"about": "All of these are r²SCAN+rVV10's, unless a key names another method. An atom's number is its place in the cell, and a bonded neighbour is any atom within about 1.3 times the sum of the covalent radii, which at a saddle can be a mere contact. Energies count from the surface before the step, with any arriving gas far away. Stiff vibrations are the harmonic ones above 1300 cm⁻¹, of the atoms around the reacting bonds alone. Bader's charges are left out where their basins were doubtful, and on a slab with covalent bonds between like atoms, where their signs can mislead. Löwdin's are on another scale, and are too positive by the electrons that their orbitals miss, as their mean shows. A slab's gap and edges are those of the whole thin slab at its k-points, surface states and underside included, so they aren't the material's own. Those points omit Γ, so they can overstate even the slab's gap, and serve only to compare states. Where a molecule has no bound empty level, its LUMO is a state of its box. The dipole is the whole cell's, and is positive where its positive end is on top.", "in_order": [{"state": "the surface before the step", "is": "a minimum", "bonded_neighbours_Å": {"Si3": "Si15 2.35, Si17 2.35, Si14 2.35"}, "loewdin_charges_e": {"Si3": -0.18, "mean of all atoms": 0.04}, "gap_eV": {"r²SCAN+rVV10": 0.8, "HSE06-D3(BJ)": 1.12}, "band_edges_from_the_vacuum_eV": {"r²SCAN+rVV10": {"highest_filled": -5.12, "lowest_empty": -4.32}, "HSE06-D3(BJ)": {"highest_filled": -5.25, "lowest_empty": -4.12}}, "dipole_e_Å": -0.23}, {"state": "the arriving gas", "is": "a molecule of B₂H₆", "lengths_Å": {"B112–B113": 1.75, "B112–H114": 1.31, "B113–H115": 1.31}, "stiff_vibrations_per_cm": [1711, 1884, 2027, 2189, 2600, 2614, 2691, 2706], "bonded_neighbours_Å": {"B112": "H116 1.19, H117 1.19, H115 1.31, H114 1.31, B113 1.75", "B113": "H119 1.19, H118 1.19, H114 1.31, H115 1.31, B112 1.75", "H114": "B113 1.31, B112 1.31", "H115": "B112 1.31, B113 1.31"}, "loewdin_charges_e": {"B112": -0.15, "B113": -0.15, "H114": 0.21, "H115": 0.21, "mean of all atoms": 0.05}, "homo_lumo_gap_eV": {"r²SCAN+rVV10": 6.54, "HSE06-D3(BJ)": 7.48}}, {"state": "the adsorbed complex", "is": "a minimum off the path, the lowest that was found with the gas whole, which may lie at another site", "energy_eV": -0.29, "lengths_Å": {"B112–B113": 1.75, "B112–H114": 1.31, "B113–H115": 1.32, "B113–Si7": 3.64, "B112–Si6": 3.65}, "stiff_vibrations_per_cm": [1692, 1863, 2012, 2168, 2583, 2597, 2673, 2688], "bonded_neighbours_Å": {"Si6": "Si16 2.39, Si20 2.40, Si17 2.40, Si110 2.47", "Si7": "Si19 2.39, Si21 2.40, Si17 2.40, Si111 2.47", "B112": "H117 1.19, H116 1.19, H114 1.31, H115 1.32, B113 1.75", "B113": "H119 1.19, H118 1.19, H114 1.31, H115 1.32, B112 1.75", "H114": "B113 1.31, B112 1.31", "H115": "B112 1.32, B113 1.32"}, "loewdin_charges_e": {"Si6": 0.06, "Si7": 0.06, "B112": -0.18, "B113": -0.18, "H114": 0.23, "H115": 0.19, "mean of all atoms": 0.04}, "gap_eV": {"r²SCAN+rVV10": 0.79, "HSE06-D3(BJ)": 1.11}, "dipole_e_Å": -0.18}, {"state": "the surface after the step", "is": "a minimum", "lengths_Å": {"B112–Si3": 2.01}, "stiff_vibrations_per_cm": [2382, 2450, 2453], "bonded_neighbours_Å": {"Si3": "B112 2.01, Si14 2.35, Si17 2.35, Si15 2.35", "B112": "H117 1.21, H116 1.22, H115 1.22, Si3 2.01", "H115": "B112 1.22"}, "loewdin_charges_e": {"Si3": 0.26, "B112": -0.66, "H115": 0.03, "mean of all atoms": 0.04}, "gap_eV": {"r²SCAN+rVV10": 0.81, "HSE06-D3(BJ)": 1.13}, "band_edges_from_the_vacuum_eV": {"r²SCAN+rVV10": {"highest_filled": -5.62, "lowest_empty": -4.82}, "HSE06-D3(BJ)": {"highest_filled": -5.77, "lowest_empty": -4.64}}, "dipole_e_Å": -0.66}, {"state": "the leaving gas", "is": "a molecule of BH₃", "stiff_vibrations_per_cm": [2561, 2691, 2692], "bonded_neighbours_Å": {"B113": "H119 1.19, H118 1.19, H114 1.19", "H114": "B113 1.19"}, "loewdin_charges_e": {"B113": 0.02, "H114": 0.06, "mean of all atoms": 0.05}, "homo_lumo_gap_eV": {"r²SCAN+rVV10": 6.27, "HSE06-D3(BJ)": 7.17}}]}, "structures": {"about": "Positions in Å of the reacting groups and the atoms that hold them, with the vacuum along +z. The slab is periodic in its plane, so two bonded atoms may be printed a cell apart. The minima and saddles are r²SCAN+rVV10's.", "the surface before the step": "Si3 5.55 1.92 18.18; Si14 6.58 0.13 17.06; Si15 3.48 1.93 17.06; Si17 6.58 3.72 17.06", "the surface after the step": "Si3 5.55 1.92 18.01; Si14 6.61 0.08 17.03; Si15 3.42 1.93 17.03; Si17 6.61 3.77 17.03; B112 5.54 1.94 20.03; H115 4.95 2.96 20.32; H116 6.72 1.94 20.34; H117 4.96 0.92 20.34"}, "notes_on_the_results": {"doubts": ["One of the potential's lowest adsorbed complexes reacted as DFT relaxed it, by this step or another, so there may be a way with no barrier, or a deeper well before the saddle."]}, "run_times": ["relaxations with the learned potential PET-MAD and D3(BJ) (111 atoms): 31 s on 8 vCPUs (AMD EPYC).", "search for the step's paths with the learned potential PET-MAD and D3(BJ), 2 runs (119 atoms): 4,103 to 6,643 s each on 16 vCPUs (AMD EPYC).", "r²SCAN+rVV10 relaxation in our DFT code, with the learned potential PET-MAD choosing the steps, 11 runs (111 to 119 atoms): 46 to 718 s each on 16 vCPUs (AMD EPYC).", "r²SCAN+rVV10 single point in our DFT code, with a search for lower electronic states, 11 runs (111 to 119 atoms): 126 to 381 s each on 16 vCPUs (AMD EPYC, Intel Xeon).", "r²SCAN+rVV10 relaxation of a molecule in our DFT code, with the learned potential PET-MAD choosing the steps, 2 runs (4 to 8 atoms): 18 to 21 s each on 8 vCPUs (AMD EPYC).", "r²SCAN+rVV10 single point of a molecule in our DFT code, with a search for lower electronic states, 2 runs (4 to 8 atoms): 19 to 31 s each on 8 vCPUs (AMD EPYC).", "r²SCAN+rVV10 search for saddles and their ends in our DFT code, with the learned potential PET-MAD choosing the steps, 2 runs (119 atoms): 2,908 to 4,411 s each on 16 vCPUs (AMD EPYC).", "search for the lowest product with the learned potential PET-MAD and D3(BJ) (119 atoms): 195 s on 16 vCPUs (AMD EPYC).", "rev-vdW-DF2 single point of a molecule in our DFT code, with a search for lower electronic states, 2 runs (4 to 8 atoms): 9 to 17 s each on 8 vCPUs (AMD EPYC).", "RPBE single point of a molecule in our DFT code, with a search for lower electronic states, 2 runs (4 to 8 atoms): 6 to 10 s each on 8 vCPUs (AMD EPYC).", "HSE06-D3(BJ) single point of a molecule in our DFT code, with a search for lower electronic states, 2 runs (4 to 8 atoms): 13 to 17 s each on 8 vCPUs (AMD EPYC).", "rev-vdW-DF2 single point in our DFT code, with a search for lower electronic states, 4 runs (111 to 119 atoms): 88 to 164 s each on 16 vCPUs (AMD EPYC).", "RPBE single point in our DFT code, with a search for lower electronic states, 4 runs (111 to 119 atoms): 73 to 153 s each on 16 vCPUs (AMD EPYC).", "HSE06-D3(BJ) single point in our DFT code, with a search for lower electronic states, 4 runs (111 to 119 atoms): 18 to 28 s each on one H200.", "r²SCAN+rVV10 force constants by finite differences in our DFT code, 4 runs (111 to 119 atoms): 336 to 1,234 s each on 16 vCPUs (AMD EPYC).", "r²SCAN+rVV10 force constants by finite differences in our DFT code, 2 runs (4 to 8 atoms): 61 to 83 s each on 8 vCPUs (AMD EPYC)."]}